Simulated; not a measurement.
{"formula": "Fe2RuPt9", "space_group": "P4/mmm", "property": "relaxed structure and formation energy", "method": {"name": "r²SCAN", "program": "our DFT code", "known_error": "On magnetic metals in our tests, it missed measured formation enthalpies by 0.08 eV per atom and volumes by 2% on average. Its competing phases and elements may have used any of our builds. Put on one zero, their energies agreed within 0.13 meV per atom in nine of ten, but about one magnetic run in fifty ended in another state."}, "notes": ["A learned potential took the relaxation's first steps, and DFT finished it. No distortion of lower symmetry was looked for, except any that an order of spins or orbitals brings, so the crystal may be unstable against one.", "The values with spin–orbit coupling rest on a further run, with no atom moved and the spins started along c. All the others leave it out. In our tests on six compounds, our DFT code and VASP differed by 0.01 eV per atom on average in the coupling's effect on the formation energy.", "The hull is built from a list of measured and predicted phases of these elements, in the same method. Most of those were relaxed by a learned potential and then loosely by DFT, which in a few left the potential's cell as it was.", "In our tests the cohesive energies of 22 transition metals missed by 0.4 eV per atom on average, and a compound carries its elements' errors in proportion.", "The states at the Fermi level are averaged over about 0.1 eV.", "A label such as Pt1 counts that element's sites, in the structure's order.", "The formation energy is relative to ferromagnetic bcc Fe, hcp Ru and fcc Pt.", "Our list of phases has no other structure of this formula, so none was compared.", "r²SCAN puts the magnetic metals Cr, Fe and Co too low in energy beside many of their compounds, so one that has been made can seem unstable, most of all where that element is among its competing phases. In our tests, the formation energies of CoSb, Co₂P, Zr₂Co, HfCo₂, FeGe, FeSi and Cr₃Si lay about 0.1 to 0.2 eV per atom above measured ones, but those of Pt's alloys with Cr or Fe (CrPt₃, FePt, FePt₃ and Fe₃Pt) lay about as far below.", "The magnetic orders were compared without spin–orbit coupling, which is strong on Ru, and can change which is lowest.", "r²SCAN can give a metal moments that are too large, or that the real one lacks, and can choose the wrong order."], "values": {"formation_energy_eV_per_atom": -0.19, "energy_above_hull_meV_per_atom": 29, "cohesive_energy_eV_per_atom": 5.75, "band_gap_eV": 0.0, "states_at_fermi_level_per_eV_per_atom": 0.78, "unenhanced_sommerfeld_coefficient_mJ_per_K2_per_mol_of_atoms": 1.84, "density_g_per_cm3": 18.42, "volume_Å3_per_atom": 14.79, "magnetic_order": "antiferromagnetic", "kind_of_order_is_decided_in_this_method": true, "net_moment_μB_per_formula_unit": 0.0, "formation_energy_with_spin_orbit_eV_per_atom": -0.174, "band_gap_with_spin_orbit_eV": 0.0, "states_at_fermi_level_with_spin_orbit_per_eV_per_atom": 0.76, "dimensions_of_bonding": 3, "is_polar": false, "nearest_neighbours_Å": {"Fe–Pt": 2.73, "Pt–Pt": 2.74, "Ru–Pt": 2.76}, "neighbours": {"Fe": "12 Pt (4 at 2.73, 4 at 2.74 and 4 at 2.76 Å) [cuboctahedron]", "Ru": "12 Pt (4 at 2.76 and 8 at 2.78 Å) [cuboctahedron]", "Pt1": "4 Ru at 2.76 Å and 8 Pt at 2.78 Å [cuboctahedron]", "Pt2": "8 Pt (4 at 2.74 and 4 at 2.76 Å) and 4 Fe at 2.74 Å [cuboctahedron]", "Pt3": "8 Pt at 2.74 Å and 4 Fe at 2.76 Å [cuboctahedron]", "Pt4": "2 Fe at 2.73 Å, 8 Pt (2 at 2.74, 4 at 2.76 and 2 at 2.78 Å) and 2 Ru at 2.78 Å [cuboctahedron]"}, "shortest_distances_of_other_pairs_Å": {"Fe–Fe": 3.86, "Fe–Ru": 3.9, "Ru–Ru": 3.9}, "lowest_mixture_of_other_formulas": [{"formula": "FePt5", "space_group": "Cmmm", "share_of_atoms": 0.75, "formation_energy_eV_per_atom": -0.225, "structure_is_from": "OQMD"}, {"formula": "FePt3", "space_group": "Pm-3m", "share_of_atoms": 0.167, "formation_energy_eV_per_atom": -0.297, "structure_is_from": "the Materials Project"}, {"formula": "Ru", "share_of_atoms": 0.083}], "energy_above_that_mixture_meV_per_atom": 29}, "structure": {"cell": {"a": 3.903, "c": 11.65}, "sites": [["Fe", "2g", 0, 0, 0.3343], ["Ru", "1a", 0, 0, 0], ["Pt", "1c", 0.5, 0.5, 0], ["Pt", "2e", 0, 0.5, 0.5], ["Pt", "2h", 0.5, 0.5, 0.3354], ["Pt", "4i", 0, 0.5, 0.1705]], "relaxed_in": "r²SCAN", "before_relaxation": {"source": "a calculated one from the Alexandria database", "space_group": "P4/mmm", "cell": {"a": 3.926, "c": 11.747}, "sites": [["Fe", "2g", 0, 0, 0.3325], ["Ru", "1a", 0, 0, 0], ["Pt", "1c", 0.5, 0.5, 0], ["Pt", "2e", 0, 0.5, 0.5], ["Pt", "2h", 0.5, 0.5, 0.3352], ["Pt", "4i", 0, 0.5, 0.1695]]}}, "run_times": {"relaxation_and_ground_state": ["The learned potential PET-OMat, first guess at the structure, which DFT may not use (12 atoms): 10 s on 4 vCPUs (AMD EPYC).", "Our DFT code, r²SCAN single point, 5 runs (12 atoms): from 15 s (50 k-points, spin-polarised) to 41 s (256 k-points, spin-polarised, light settings) on 4 vCPUs, summing to 2.0 min.", "Our DFT code, r²SCAN single point, 12 runs (spin-polarised): from 12 s to 32 s (both of those: 24 atoms, 128 k-points, light settings) on 16 vCPUs, summing to 4.2 min.", "Our DFT code, r²SCAN relaxation, 2 runs (spin-polarised, 5 steps): 18 s (12 atoms, 200 k-points) and 28 s (24 atoms, 100 k-points) on 16 vCPUs (AMD EPYC).", "Our DFT code, r²SCAN single point (12 atoms, 256 k-points, spin-polarised, light settings): 65 s on 4 vCPUs (AMD EPYC).", "Our DFT code, r²SCAN single point with band energies (24 atoms, 294 k-points, bands at 72 k-points, spin-polarised): 43 s on 16 vCPUs (AMD EPYC).", "Our DFT code, r²SCAN single point with density of states (24 atoms, 64 k-points, 512-point k-mesh for the density of states, spin-polarised): 38 s on 16 vCPUs (AMD EPYC).", "Our DFT code, r²SCAN+SOC single point with density of states (24 atoms, 64 k-points, 512-point k-mesh for the density of states): 2.0 min on 16 vCPUs (AMD EPYC).", "Together these used 2.4 vCPU-hours."]}}